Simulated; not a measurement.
{"material": "amorphous SiO₂/largely crystalline HfO₂ with an oxide layer of 75% Lu and 25% Sr", "family": "dipole layers between amorphous silica and largely crystalline hafnia", "design": {"dopant": "Lu", "codopant": "Sr", "share": 25}, "added_cations_1e14_per_cm2": {"Lu": 5.44, "Sr": 1.81}, "method": "Learned potentials made this structure. NEP89 quenched the two films, and PET-MAD relaxed them, and then, with every mass set to 25 u, melted the middle of the stack at 5000 K, held it at 3200 K for 4.5 ps, cooled it to 1400 K in 9 ps and then to 100 K, and relaxed it. r²SCAN at 500 eV (PAW, Γ point, dipole correction) then relaxed it for up to 12 steps, towards 0.12 eV/Å. Atoms tagged 0 stayed where the potentials put them, and those tagged 2 moved as one body. The undoped stacks' and crystalline oxides' values were calculated beforehand in the DFT code, with the same PAW files. A threshold shift is the vacuum step of a blank, which is the same stack with a layer of HfO₂, less this stack's.", "check_against_measurements": "This method missed its check: for six elements, differences between mean shifts were 0.32 V off, where 0.25 was allowed and predicting no change gives 0.44. That supports a large change's direction, and not its size. The other quantities are unchecked. No measured shift was compared for Lu. Measured with Sr alone, in other stacks: the most negative of five caps of unknown dose (Kirsch et al., Applied Physics Letters, 2008), whose shifts were 0.25 to 0.6 V in size (Sivasubramani et al., VLSI Symposium 2007).", "limits": "There is no silicon channel, gate metal or fixed charge, and the layer was put at the interface by hand. The potentials have no explicit long-range electrostatics. PET-MAD's energies favour large dipoles more than r²SCAN's do, so it probably exaggerates differences between layers. The slab's free faces can set its gap. The melt's height is fixed by an assumed volume for each oxide, which the added thickness mostly repeats.", "note": "This is one small glass. Its step scatters from glass to glass by 0.6 to 1.2 V, depending on the layer, so only the mean of many is a prediction. A state's shares are as the DFT code divides it among the atoms, and another division would give other shares.", "zero_of_the_shifts": "The blank only adds HfO₂ to HfO₂, which should shift nothing, yet its vacuum step lies 0.26 ± 0.05 V from that of the stack with no layer, for an unknown cause. So the zero of these shifts is unsure by about that much, and those from the blank were mostly more negative than the measured ones.", "threshold_shift_of_all_cells_V": {"mean": -0.418, "standard_error": 0.079, "cells": 126, "mean_from_the_stack_with_no_layer": -0.154}, "r2SCAN": {"vacuum_step_hafnia_less_silica_eV": -0.203, "slab_gap_eV": 3.911, "highest_filled_state_shares": {"Si": 0.0, "O": 0.95, "Hf": 0.05, "Sr": 0.0, "Lu": 0.0}, "lowest_empty_state_shares": {"Si": 0.02, "O": 0.53, "Hf": 0.37, "Sr": 0.03, "Lu": 0.05}, "threshold_shift_V": -1.324, "largest_force_left_eV_per_angstrom": 0.062, "dopants": {"Lu": {"effective_coordination_number": 5.23, "oxygen_bond_angstrom": 2.201, "share_of_its_oxygens_on_Si": 0.42, "share_of_its_oxygens_on_Hf": 0.62}, "Sr": {"effective_coordination_number": 5.92, "oxygen_bond_angstrom": 2.652, "share_of_its_oxygens_on_Si": 0.23, "share_of_its_oxygens_on_Hf": 0.85}}, "Si_O_Si_bridges": 41, "oxygens_on_one_Si": 14, "O_O_bonds": 0}, "structure_from_the_learned_potentials": {"cell_angstrom": [10.5, 10.5, 29.0], "elements": "Si Si O O Si O Si O Si Si O O O O O O Si O O Si O O Si O O O O O Si O O O O Si O O Si Si O O Si O Si Si O O Si Si O O O O O O Si O O O O O O O Si O O Si O Si Si O O Si O O O Hf Hf O Hf Hf O Hf Hf O O O O O O Hf O O O O O O O O O Hf Hf O O O Hf Hf O O O Hf O O O O Hf O Hf O O Hf Hf O Hf Hf Hf Hf O O O O O Hf O Hf O O O O O Hf O O O Hf O Sr Lu O O O O Lu O Lu O Lu O O O Lu O Lu Sr", "tags": "1010111100011110001000011011000000011001111000111010100111000110000100011122122211121221221112212221211211121222212111221211212111222211212111221111111111111111111", "positions_angstrom": [[4.683, 4.44, 11.998], [3.743, 7.962, 6.155], [3.179, 0.218, 19.555], [6.683, 7.696, 8.05], [10.194, 5.066, 10.967], [1.403, 8.052, 9.364], [7.842, 1.042, 13.235], [2.691, 5.615, 9.209], [7.82, 4.75, 7.208], [2.595, 2.684, 7.485], [5.491, 1.182, 6.322], [4.858, 9.086, 12.588], [3.906, 5.693, 12.682], [8.402, 2.488, 12.938], [6.318, 9.828, 10.318], [7.615, 5.301, 8.727], [2.109, 6.927, 8.465], [10.08, 1.79, 8.321], [6.478, 6.626, 10.528], [6.416, 6.373, 8.935], [4.412, 10.348, 8.284], [3.906, 3.559, 7.804], [4.159, 0.345, 6.747], [10.139, 6.427, 10.068], [6.245, 0.784, 12.785], [9.396, 4.462, 7.045], [3.262, 2.626, 15.544], [4.504, 0.735, 10.854], [6.806, 7.455, 6.439], [1.114, 6.364, 7.333], [6.284, 1.548, 8.818], [2.072, 2.208, 8.921], [2.573, 7.153, 5.303], [4.028, 4.717, 8.925], [5.128, 5.672, 8.272], [0.065, 3.757, 10.05], [10.29, 7.955, 9.498], [6.64, 1.864, 7.253], [7.368, 5.939, 6.183], [8.499, 3.182, 15.658], [1.302, 0.697, 13.767], [8.657, 5.166, 11.64], [10.037, 10.401, 11.486], [9.496, 8.738, 6.511], [3.752, 9.564, 5.855], [1.523, 3.654, 6.811], [5.526, 10.213, 11.721], [0.517, 2.262, 9.538], [4.454, 4.194, 10.392], [0.493, 5.216, 5.115], [6.287, 4.588, 12.211], [6.892, 3.44, 6.976], [2.63, 10.341, 14.198], [9.544, 8.254, 8.072], [1.056, 6.641, 5.741], [0.524, 4.903, 12.361], [9.876, 9.064, 10.588], [4.159, 3.186, 12.862], [3.296, 7.754, 7.72], [2.926, 1.389, 6.594], [8.011, 1.134, 6.855], [0.162, 1.166, 10.69], [3.207, 1.852, 16.963], [10.473, 7.84, 5.558], [5.292, 7.533, 5.823], [9.605, 1.288, 6.827], [10.063, 10.273, 6.445], [5.357, 0.392, 9.477], [0.107, 3.94, 6.107], [7.954, 8.522, 5.968], [10.096, 2.412, 5.719], [7.176, 5.88, 11.804], [6.075, 5.786, 20.206], [5.992, 9.032, 20.184], [1.926, 3.969, 22.068], [8.646, 0.468, 23.45], [10.435, 4.058, 19.603], [4.645, 7.474, 21.874], [3.399, 0.47, 23.459], [6.06, 2.22, 22.349], [4.259, 5.485, 18.428], [1.409, 0.492, 19.204], [0.523, 5.883, 16.02], [9.897, 3.972, 21.863], [4.152, 2.443, 18.171], [9.896, 0.471, 21.867], [4.695, 2.224, 23.826], [1.622, 6.76, 17.488], [4.645, 0.474, 21.871], [0.813, 5.72, 22.349], [8.582, 4.593, 19.495], [6.02, 2.341, 20.18], [8.089, 0.561, 14.773], [9.894, 7.472, 21.864], [1.926, 7.472, 22.069], [0.598, 9.442, 20.236], [9.944, 2.223, 23.823], [7.504, 9.221, 23.873], [7.503, 5.716, 23.878], [7.341, 1.615, 16.473], [6.06, 9.22, 22.351], [0.737, 5.771, 20.128], [6.525, 0.124, 17.801], [2.253, 2.221, 23.885], [4.721, 7.373, 19.678], [10.417, 2.467, 16.417], [9.348, 7.789, 19.037], [2.254, 9.221, 23.884], [9.14, 1.386, 17.555], [3.398, 7.471, 23.461], [7.175, 0.47, 22.058], [4.645, 3.978, 21.874], [1.925, 0.471, 22.071], [4.842, 8.063, 17.776], [0.812, 2.22, 22.353], [1.637, 1.872, 17.53], [3.741, 6.45, 16.705], [5.62, 1.029, 15.528], [9.944, 9.217, 23.824], [8.649, 7.467, 23.45], [7.997, 6.43, 19.537], [7.502, 2.218, 23.872], [5.264, 9.587, 16.467], [0.955, 7.68, 19.191], [0.812, 9.22, 22.352], [1.812, 9.299, 15.898], [7.176, 3.97, 22.059], [6.311, 8.605, 15.173], [0.637, 2.212, 20.119], [5.281, 5.879, 15.564], [7.172, 7.468, 22.066], [3.398, 3.97, 23.46], [9.944, 5.718, 23.82], [8.648, 3.968, 23.448], [2.405, 5.603, 15.337], [1.119, 9.483, 17.773], [4.695, 5.721, 23.835], [0.542, 0.729, 15.24], [2.252, 5.721, 23.88], [5.419, 3.839, 18.977], [0.502, 10.178, 12.768], [2.865, 7.756, 19.694], [4.697, 9.223, 23.83], [6.058, 5.718, 22.357], [3.554, 8.242, 15.599], [8.643, 8.431, 14.415], [4.196, 1.406, 13.99], [9.059, 5.877, 15.201], [3.457, 0.221, 16.753], [0.118, 4.246, 17.553], [8.577, 10.483, 12.206], [7.223, 5.149, 16.222], [6.556, 3.417, 17.418], [5.155, 0.492, 19.611], [0.479, 3.909, 14.97], [5.091, 7.368, 13.815], [7.257, 6.406, 17.804], [7.148, 6.905, 13.038], [0.505, 7.903, 15.323], [9.275, 4.185, 13.721], [1.772, 2.088, 13.186], [2.303, 4.155, 13.694], [8.616, 10.112, 19.618]]}, "structure_after_r2SCAN": {"cell_angstrom": [10.5, 10.5, 29.0], "elements": "Si Si O O Si O Si O Si Si O O O O O O Si O O Si O O Si O O O O O Si O O O O Si O O Si Si O O Si O Si Si O O Si Si O O O O O O Si O O O O O O O Si O O Si O Si Si O O Si O O O Hf Hf O Hf Hf O Hf Hf O O O O O O Hf O O O O O O O O O Hf Hf O O O Hf Hf O O O Hf O O O O Hf O Hf O O Hf Hf O Hf Hf Hf Hf O O O O O Hf O Hf O O O O O Hf O O O Hf O Sr Lu O O O O Lu O Lu O Lu O O O Lu O Lu Sr", "tags": "1010111100011110001000011011000000011001111000111010100111000110000100011122122211121221221112212221211211121222212111221211212111222211212111221111111111111111111", "positions_angstrom": [[4.703, 4.409, 11.958], [3.743, 7.962, 6.155], [3.182, 0.158, 19.343], [6.683, 7.696, 8.05], [10.191, 5.056, 10.926], [1.401, 8.051, 9.36], [7.835, 1.021, 13.179], [2.692, 5.614, 9.207], [7.82, 4.75, 7.208], [2.595, 2.684, 7.485], [5.491, 1.182, 6.322], [4.829, 9.064, 12.523], [3.927, 5.672, 12.604], [8.369, 2.468, 12.845], [6.313, 9.814, 10.281], [7.615, 5.301, 8.727], [2.109, 6.927, 8.465], [10.08, 1.79, 8.321], [6.464, 6.632, 10.52], [6.416, 6.373, 8.935], [4.412, 10.348, 8.284], [3.906, 3.559, 7.804], [4.159, 0.345, 6.747], [10.146, 6.395, 10.003], [6.238, 0.753, 12.744], [9.396, 4.462, 7.045], [3.223, 2.617, 15.407], [4.505, 0.73, 10.838], [6.806, 7.455, 6.439], [1.114, 6.364, 7.333], [6.284, 1.548, 8.818], [2.072, 2.208, 8.921], [2.573, 7.153, 5.303], [4.028, 4.717, 8.925], [5.128, 5.672, 8.272], [0.047, 3.733, 10.028], [10.29, 7.934, 9.484], [6.64, 1.864, 7.253], [7.368, 5.939, 6.183], [8.456, 3.174, 15.56], [1.284, 0.688, 13.658], [8.653, 5.173, 11.586], [10.009, 10.368, 11.443], [9.496, 8.738, 6.511], [3.752, 9.564, 5.855], [1.523, 3.654, 6.811], [5.522, 10.188, 11.684], [0.52, 2.243, 9.539], [4.467, 4.15, 10.359], [0.493, 5.216, 5.115], [6.309, 4.546, 12.155], [6.892, 3.44, 6.976], [2.622, 10.342, 14.053], [9.544, 8.254, 8.072], [1.056, 6.641, 5.741], [0.524, 4.917, 12.308], [9.839, 9.024, 10.566], [4.166, 3.157, 12.803], [3.296, 7.754, 7.72], [2.926, 1.389, 6.594], [8.011, 1.134, 6.855], [0.155, 1.124, 10.656], [3.177, 1.838, 16.827], [10.473, 7.84, 5.558], [5.292, 7.533, 5.823], [9.605, 1.288, 6.827], [10.063, 10.273, 6.445], [5.357, 0.394, 9.468], [0.107, 3.94, 6.107], [7.954, 8.522, 5.968], [10.096, 2.412, 5.719], [7.168, 5.867, 11.782], [6.053, 5.697, 20.05], [6.008, 8.948, 20.019], [1.918, 3.889, 21.898], [8.637, 0.388, 23.28], [10.405, 4.01, 19.475], [4.636, 7.394, 21.705], [3.39, 0.39, 23.29], [6.051, 2.14, 22.18], [4.223, 5.454, 18.301], [1.405, 0.442, 19.053], [0.509, 5.839, 15.909], [9.888, 3.892, 21.694], [4.115, 2.442, 18.027], [9.887, 0.391, 21.698], [4.686, 2.143, 23.656], [1.606, 6.706, 17.359], [4.636, 0.394, 21.702], [0.804, 5.64, 22.18], [8.574, 4.628, 19.337], [6.024, 2.264, 20.022], [8.092, 0.551, 14.712], [9.885, 7.391, 21.695], [1.917, 7.392, 21.9], [0.603, 9.383, 20.076], [9.935, 2.143, 23.654], [7.495, 9.141, 23.704], [7.494, 5.636, 23.709], [7.309, 1.634, 16.399], [6.051, 9.14, 22.182], [0.75, 5.7, 19.972], [6.517, 0.08, 17.688], [2.244, 2.14, 23.715], [4.708, 7.307, 19.52], [10.391, 2.437, 16.312], [9.348, 7.761, 18.875], [2.245, 9.141, 23.714], [9.114, 1.368, 17.459], [3.389, 7.39, 23.292], [7.166, 0.39, 21.888], [4.636, 3.898, 21.704], [1.916, 0.39, 21.902], [4.771, 8.049, 17.635], [0.804, 2.14, 22.184], [1.611, 1.837, 17.392], [3.694, 6.426, 16.603], [5.618, 1.052, 15.443], [9.936, 9.136, 23.654], [8.64, 7.387, 23.281], [7.973, 6.45, 19.428], [7.493, 2.138, 23.703], [5.249, 9.578, 16.371], [0.947, 7.625, 19.058], [0.803, 9.139, 22.183], [1.795, 9.269, 15.743], [7.167, 3.89, 21.89], [6.288, 8.611, 15.076], [0.618, 2.151, 19.959], [5.243, 5.86, 15.466], [7.163, 7.388, 21.896], [3.389, 3.89, 23.291], [9.935, 5.638, 23.651], [8.639, 3.888, 23.279], [2.378, 5.574, 15.216], [1.123, 9.434, 17.619], [4.686, 5.641, 23.666], [0.538, 0.708, 15.134], [2.243, 5.641, 23.711], [5.374, 3.801, 18.897], [0.472, 10.128, 12.713], [2.857, 7.695, 19.548], [4.688, 9.143, 23.66], [6.049, 5.638, 22.187], [3.526, 8.203, 15.434], [8.63, 8.408, 14.379], [4.203, 1.364, 13.9], [9.03, 5.849, 15.128], [3.44, 0.215, 16.574], [0.112, 4.204, 17.43], [8.547, 10.456, 12.144], [7.172, 5.162, 16.147], [6.533, 3.428, 17.339], [5.152, 0.418, 19.486], [0.455, 3.858, 14.862], [5.033, 7.352, 13.767], [7.206, 6.462, 17.701], [7.124, 6.873, 13.021], [0.488, 7.862, 15.206], [9.232, 4.168, 13.661], [1.692, 2.08, 13.037], [2.288, 4.109, 13.615], [8.612, 10.111, 19.466]]}, "run_times": ["melt and quench of 2 cells with the learned potential PET-MAD, 64 runs (163 atoms): 2,035 to 5,457 s each on 4 vCPUs (AMD EPYC, Intel Xeon).", "r²SCAN relaxation, 127 runs (163 atoms): 138 to 1,285 s each on 16 vCPUs (AMD EPYC, Intel Xeon).", "HSE06 single point, 4 runs (163 atoms): 678 to 1,212 s each on 16 vCPUs (Intel Xeon)."]}